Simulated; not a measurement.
{"formula": "La3Ni2RhPt6", "space_group": "R-3m", "property": "magnetic moments under pressure", "method": {"name": "r²SCAN, from cells of slightly less and more volume with the shape and atoms relaxed, at 0 K", "program": "dft", "known_error": "In our tests of r²SCAN on three strongly magnetic metals, the net moment's fall with pressure was within 12% of the measured one in two of them, but three times too small in YFe₂, and in 29 crystals whose d ln m/d ln V was 1 or more, another meta-GGA found no magnetic order in half, and typically differed by a factor of two in the rest."}, "notes": ["The values leave out spin–orbit coupling.", "The remaining notes are on the crystal's structure and ground state.", "r²SCAN can give a metal moments that are too large, or that the real one lacks, and can choose the wrong order."], "structure": {"cell": {"a": 5.418, "c": 25.889}, "sites": [["La", "3a", 0, 0, 0], ["La", "6c", 0, 0, 0.1406], ["Ni", "6c", 0, 0, 0.333], ["Rh", "3b", 0, 0, 0.5], ["Pt", "18h", 0.1661, 0.8339, 0.2547]], "relaxed_in": "r²SCAN", "starting_structure": "a calculated one from the Open Quantum Materials Database"}, "values": {"log_moment_slope_with_log_volume": 2.51, "hydrostatic_bulk_modulus_GPa": 162}, "ground_state": {"method": "r²SCAN", "program": "dft", "energy_above_hull_meV_per_atom": 10, "magnetic_order": "antiferromagnetic"}, "notes_on_the_results": {"notes": ["With 2% less and more volume (steps of 0.02 in ln V), and the shape and atoms relaxed, in the same magnetic order, the pressure changes by +3.40 and −3.07 GPa, which is a bulk modulus of 162 GPa. Each 1% of volume changes a by 0.31% and c by 0.39%.", "The integral of the spin density's size, which is 0.16 μB per atom, changes by −5.03% when squeezed and by +4.99% when stretched, so d ln m/d ln V is 2.51."]}, "run_times": {"this_property": ["r²SCAN relaxation in a fixed cell, 5 runs (24 atoms, 256 k-points, spin-polarised): from 39 s (1 step) to 3.3 min (4 steps) on 16 vCPUs, summing to 8.5 min."]}}